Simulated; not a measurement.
{"formula": "CaSc2Zr3N6", "space_group": "C2/m", "property": "plasma frequency and Fermi velocity", "method": {"name": "r²SCAN", "program": "The DFT code and BoltzTraP2 26.3.1", "known_error": "In our tests on 28 metals, its plasma frequencies missed the measured ones by 13% in the median and were mostly too high, most of all in the magnets Fe and FeSn, at 1.7 and 2.6 times the measured."}, "notes": ["BoltzTraP2 interpolated the bands from 1102 irreducible k-points. The sums over the Fermi surface are at 300 K, without spin–orbit coupling. The plasma frequency is Drude's, unscreened. All electrons are taken to have one mean free path λ, which isn't calculated. Correlations that make electrons heavier are left out."], "values": {"plasma_frequency_eV": 5.01, "rms_fermi_velocity_1e5_m_per_s": 7.69, "resistivity_times_mean_free_path_1e-16_ohm_m2": 15.5, "lowest_plasma_frequency_eV": 4.81, "highest_plasma_frequency_eV": 5.14, "resistivity_times_mean_free_path_along_best_axis_1e-16_ohm_m2": 14.4, "resistivity_times_mean_free_path_along_worst_axis_1e-16_ohm_m2": 17.3}, "structure": {"cell": {"a": 14.182, "b": 3.243, "c": 6.532, "beta": 103.45}, "sites": [["Ca", "2a", 0, 0, 0], ["Sc", "4i", 0.3323, 0, 0.6651], ["Zr", "2c", 0, 0, 0.5], ["Zr", "4i", 0.3331, 0, 0.1673], ["N", "4i", 0.1671, 0, 0.5837], ["N", "4i", 0.1732, 0, 0.0854], ["N", "4i", 0.499, 0, 0.2687]], "relaxed_in": "r²SCAN", "starting_structure": "a calculated one from the Alexandria database"}, "ground_state": {"method": "r²SCAN", "program": "dft", "energy_above_hull_meV_per_atom": 28, "magnetic_order": "none"}, "notes_on_the_results": {"notes": ["The plasma frequency is 5.14 eV along b, 5.06 at 20° from the normal to the ab plane and 4.81 at 2° from [10−1], with a root mean square of 5.01. On their own k-mesh, these sums have 0.20 states per eV and atom at the Fermi level.", "The resistivity times λ is 14.4 × 10⁻¹⁶ Ω m² along b, 15.1 at 10° from the normal to the ab plane and 17.3 at 10° from a, with a harmonic mean of 15.5."]}, "run_times": {"this_property": ["r²SCAN single point with band energies, 5 runs (12 atoms, 288 k-points): from 9 s (bands at 144 k-points) to 17 s (bands at 1,102 k-points) on 16 vCPUs (AMD EPYC), summing to 67 s.", "BoltzTraP2, band interpolation and Boltzmann transport, 3 runs (12 atoms, 3 bands): from 9 s (144 irreducible k-points) to 14 s (1,102 irreducible k-points) on 4 vCPUs (AMD EPYC), summing to 32 s.", "Together these used 20 vCPU-minutes."]}}